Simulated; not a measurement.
{"subject": "A step of wet etching: the Ge–H bond of GeH₂(GeH₃)–H, attacked in water by OH⁻ with N(CH₃)₄⁺, with 3 further water molecules", "context": "The cluster is a free molecule that stands for one site of germanium, with no lattice to hold it. The etchant is met in concentrated TMAH. Clusters and etchants are crossed systematically, so this needn't be a workable etch, and one step's rate isn't a film's etch rate.", "cluster_smiles": "[GeH3][GeH2:1][H:2]", "etchant_smiles": "[OH-:3].C[N+](C)(C)C", "numbered_atoms": "1 is the centre, 2 leaves it, and 3 or an atom like it attacks. Protons on N, O, S and halogens are free to move, so the names are of the starting forms.", "total_charge": 0, "method": {"search": "A learned potential (OrbMol-v2), with a correction for the solvent that we fitted to DFT, searched at random for the complexes, intermediates and saddles, with protons passing directly or by way of the other molecules. It kept only paths on which the named etchant breaks the named bond, though a water may bind the centre too, and which leave the cluster's other bonds whole. So an attack by another of the molecules, on another bond or on a capping group may be faster. Most of that search ran on a quicker network that we taught to copy the potential, which then refined the lowest. All structures are closed shells, so no path by way of radicals, or of the solid's own electrons and holes, was searched.", "structures_and_vibrations": "B3LYP-D4 in PySCF, in a C-PCM continuum of water with SMD's radii (but at least 2 Å for metals), then converged the lowest candidates, followed each saddle downhill to both its ends by relaxations in short steps, and gave the vibrations, by differences of its forces. Its basis is def2-SVP on H to F, and def2-TZVP on heavier atoms without the main groups' f functions, with diffuse functions on N, chalcogens and halogens. Every structure, vibration and energy here is from DFT or beyond. ", "energies": "Final energies are single points by PySCF, in the def2-TZVPD basis with density fitting, in SMD's continuum of water at 25 °C, with SMD18's radii for Br and I and at least 2 Å for each metal. Elements past Kr have def2's scalar-relativistic core potentials, and there is no other relativity, no spin–orbit coupling and no counterpoise correction. The second continuum is C-PCM, with 1.2 times the van der Waals radii (1.32 Å for H, and at least 2.4 Å for metals) and no surface tensions. The values in a vacuum are on the same structures. There most ions with two or more negative charges don't bind their last electrons, which only the basis holds in. CCSD(T) is a composite estimate of its basis limit in a vacuum, with ωB97M-V's solvation energy added: Hartree–Fock in quadruple zeta, MP2's correlation extrapolated from triple and quadruple zeta (both by PySCF), and Psi4's DLPNO-CCSD(T) less its local MP2 in triple zeta, with its normal cut-offs, but for a tight one on pairs and looser ones on triples. The bases are jun-cc-pV(n+d)Z for H, B to F and Al to Cl, cc-pwCVnZ for the d block, and aug-cc-pwCVnZ less its highest diffuse shell for the heavier p block, with core potentials from Cu on. The d block's outer cores and the heavier p block's d shells are correlated, and other cores are frozen. On 14 small reactions of ours, the local approximation was 0.014 eV (0.6% of their mean size) from canonical CCSD(T) on average, and at most 0.04 eV (3%), and bound every complex a little too weakly.", "charges_and_bond_orders": "Charges, Wiberg's bond orders (both in intrinsic atomic orbitals) and frontier levels are ωB97M-V's in SMD. Atoms are numbered by their lines in that point's own structure, and angles are in degrees.", "free_energies": "A free energy adds to each method's energy the zero-point and thermal terms of a rigid rotor and harmonic oscillator, with Grimme's free-rotor entropy for soft modes, at 1 mol/L. Each state is the lowest arrangement that was found for it, with no symmetry number or entropy of conformers, so values are for one bond. Changes of conformer and of hydrogen bonds, the moves of protons away from an intermediate's centre or within the reactants' and products' complexes, and a metal's uptake of water are all taken to be fast.", "barriers_and_rates": "The barrier is the largest rise in free energy along the path, from the separate reactants, their complex, or any intermediate that is reached before that rise's top. B3LYP-D4, with estimated thermal terms, judges which minima off the path are so reached. But where such a minimum seemed deep enough to raise the barrier, and its way in lay within about 30 kJ/mol of that top, ωB97M-V at 25 °C settles it for all methods. Every method's barrier is along the path that is lowest by ωB97M-V, which needn't be its own lowest. Rates are Eyring's, with no tunnelling or recrossing. The continuum is that of pure water at 25 °C at every temperature, which is a rough stand-in for a hot or concentrated bath, and its own entropy is counted in the energy. Bringing molecules together costs a gas's entropy here, so a barrier from the separate reactants probably grows too fast with temperature, by roughly 15 kJ/mol in 100 K, and these rates give no reliable activation energy."}, "known_errors": "These calculations missed their check against measurements, in every method. On 31 measured rates of molecules in water, ωB97M-V's barriers are 13 kJ/mol (17%) off on average, which is over a hundredfold in rate. It orders 49 of 53 clearly different pairs of molecules' rates rightly, but its differences are about as far off as the measured ones are large. Against 19 etch rates of Si, Ge and their compounds, each taken as one site's barrier, it's 27 kJ/mol (30%) off, and orders only 16 of 21 clear pairs rightly, so it doesn't predict selectivities. Its 22 activation energies are 30 kJ/mol (51%) too low on average. No molecule tested an oxidation, fluoride's attack on Si, or any bond of Si or Ge but Si–O, and nothing tested HfO₂, ZrO₂, a low-k film or any III–V compound but AlN. For bonds of Ge, ωB97M-V rightly makes SiGe slower than Si in TMAH, but with a barrier 40 kJ/mol (46%) too high. That of Ge in H₂O₂ is 57 (83%) too high, which wrongly makes it slower than Si there, though it really etches far faster. Water's own path also runs in such a bath, so a barrier above water's doesn't mean that this etchant slows the step. In our own tests, three new searches in place of the one, with an earlier and less thorough way of following them up, moved 102 barriers by 4 kJ/mol (6%) on average, 13 of them by over 10, and by at most 26. Converging and vibrating the structures again in a triple-zeta basis on every atom moved 21 smaller cases' barriers by 1.2 kJ/mol (1.4%) on average, and by at most 4. The forces leave out the grid's response. Adding it, on a finer grid, moved 34 structures' free energies by 0.3 kJ/mol on average (0.4% of a typical barrier), and by at most 3.", "separate_reactants": {"about": "The zero of every level is the cluster alone at 1 mol/L, and the etchant together with its waters at 1 mol/L, each in the continuum. That leaves out the coming together of C₄H₁₂N⁺ and OH⁻ from a dilute bath, whose free energy is +6 kJ/mol by ωB97M-V at 1 mol/L, from three waters round each.", "cluster": {"centre": "Ge2", "centre's_charge": 0.27, "centre's_neighbours": [{"atoms": "Ge2–H6", "group": "H, which leaves", "length_ang": 1.543, "bond_order": 0.97, "charge": -0.09}, {"atoms": "Ge2–Ge1", "group": "GeH₃", "length_ang": 2.433, "bond_order": 1.0, "charge": 0.27, "angle_from_the_leaving_atom": 111}, {"atoms": "Ge2–H7", "group": "H", "length_ang": 1.543, "bond_order": 0.97, "charge": -0.09, "angle_from_the_leaving_atom": 108}, {"atoms": "Ge2–H8", "group": "H", "length_ang": 1.543, "bond_order": 0.97, "charge": -0.09, "angle_from_the_leaving_atom": 108}], "highest_filled_eV": -9.832, "lowest_empty_eV": 1.434}, "etchant_with_its_waters": {"molecules": "C₄H₁₂N⁺ + OH⁻ + 3 H₂O", "highest_filled_eV": -9.823}}, "mechanism": "direct: no adduct of the new group was found to lie on the path", "lowest_path_found": [{"point": "the reactants' complex", "molecules": "C₄H₁₂N⁺ + Ge₂H₆ + OH⁻ + 3 H₂O", "free_energy_at_25_C_kJ_per_mol": {"ωB97M-V": 24.5, "PBE0-D3(BJ)": 23.6, "r²SCAN-D4": 26.9, "LC-ωPBE-D3(BJ)": 22.8, "ωB97M-V in C-PCM": 38.0}, "energy_without_thermal_terms_by_ωB97M-V_kJ_per_mol": -25.7, "centre": "Ge2", "centre's_charge": 0.26, "centre's_neighbours": [{"atoms": "Ge2–H3", "group": "H, which leaves", "length_ang": 1.544, "bond_order": 0.97, "charge": -0.08}, {"atoms": "Ge2–Ge1", "group": "GeH₃", "length_ang": 2.433, "bond_order": 1.0, "charge": 0.26, "angle_from_the_leaving_atom": 110}, {"atoms": "Ge2–H16", "group": "H", "length_ang": 1.54, "bond_order": 0.97, "charge": -0.09, "angle_from_the_leaving_atom": 108}, {"atoms": "Ge2–H17", "group": "H", "length_ang": 1.542, "bond_order": 0.97, "charge": -0.09, "angle_from_the_leaving_atom": 108}]}, {"point": "held point 1", "what": "No lower saddle was found for this part, in which Ge2–O4 forms and Ge2–H3 breaks. In its place this is the structure relaxed with Ge2–H3 held apart, from which DFT falls to the bonded side when it's let go.", "force_left_on_that_bond_eV_per_ang": 0.08, "free_energy_at_25_C_kJ_per_mol": {"ωB97M-V": 111.0, "PBE0-D3(BJ)": 113.5, "r²SCAN-D4": 117.2, "LC-ωPBE-D3(BJ)": 114.3, "ωB97M-V in C-PCM": 118.4}, "energy_without_thermal_terms_by_ωB97M-V_kJ_per_mol": 72.7, "centre": "Ge2", "centre's_charge": 0.66, "centre's_neighbours": [{"atoms": "Ge2–H3", "group": "H, which leaves", "length_ang": 3.107, "bond_order": 0.06, "charge": -0.6}, {"atoms": "Ge2–Ge1", "group": "GeH₃", "length_ang": 2.438, "bond_order": 0.97, "charge": 0.24, "angle_from_the_leaving_atom": 73}, {"atoms": "Ge2–O4", "group": "OH", "length_ang": 1.857, "bond_order": 0.68, "charge": -0.85, "hydrogen_bonds_accepted": 1, "angle_from_the_leaving_atom": 175}, {"atoms": "Ge2–H16", "group": "H", "length_ang": 1.543, "bond_order": 0.93, "charge": -0.1, "angle_from_the_leaving_atom": 79}, {"atoms": "Ge2–H17", "group": "H", "length_ang": 1.534, "bond_order": 0.94, "charge": -0.09, "angle_from_the_leaving_atom": 75}], "other_imaginary_modes_counted_as_real_per_cm": ["32i"]}, {"point": "intermediate 1", "what": "an intermediate with the bond broken and a new group on the centre", "molecules": "C₄H₁₂N⁺ + Ge₂H₆O + H⁻ + 3 H₂O", "free_energy_at_25_C_kJ_per_mol": {"ωB97M-V": 109.1, "PBE0-D3(BJ)": 106.0, "r²SCAN-D4": 105.5, "LC-ωPBE-D3(BJ)": 114.5, "ωB97M-V in C-PCM": 107.1}, "energy_without_thermal_terms_by_ωB97M-V_kJ_per_mol": 54.9, "centre": "Ge2", "centre's_charge": 0.68, "centre's_neighbours": [{"atoms": "Ge2–H3", "group": "H, which leaves", "length_ang": 3.537, "bond_order": 0, "charge": -0.6}, {"atoms": "Ge2–Ge1", "group": "GeH₃", "length_ang": 2.443, "bond_order": 0.96, "charge": 0.24, "angle_from_the_leaving_atom": 125}, {"atoms": "Ge2–O4", "group": "OH", "length_ang": 1.822, "bond_order": 0.75, "charge": -0.88, "hydrogen_bonds_accepted": 1, "angle_from_the_leaving_atom": 38}, {"atoms": "Ge2–H16", "group": "H", "length_ang": 1.546, "bond_order": 0.93, "charge": -0.11, "angle_from_the_leaving_atom": 120}, {"atoms": "Ge2–H17", "group": "H", "length_ang": 1.542, "bond_order": 0.94, "charge": -0.1, "angle_from_the_leaving_atom": 69}]}, {"point": "saddle 1", "what": "Between the two ends of its descents, H32 moves from O10 to H3.", "unstable_mode_per_cm": "1094i", "that_mode_mostly_changes": ["H3–H32", "O10–H32"], "free_energy_at_25_C_kJ_per_mol": {"ωB97M-V": 108.2, "PBE0-D3(BJ)": 102.1, "r²SCAN-D4": 97.8, "LC-ωPBE-D3(BJ)": 113.2, "ωB97M-V in C-PCM": 104.2}, "energy_without_thermal_terms_by_ωB97M-V_kJ_per_mol": 62.7, "note": "By ωB97M-V, with the thermal terms, it lies under a neighbouring minimum, and so is no barrier from that side.", "centre": "Ge2", "centre's_charge": 0.68, "centre's_neighbours": [{"atoms": "Ge2–H3", "group": "H, which leaves", "length_ang": 3.412, "bond_order": 0, "charge": -0.5}, {"atoms": "Ge2–Ge1", "group": "GeH₃", "length_ang": 2.446, "bond_order": 0.96, "charge": 0.23, "angle_from_the_leaving_atom": 125}, {"atoms": "Ge2–O10", "group": "OH", "length_ang": 1.804, "bond_order": 0.8, "charge": -0.92, "hydrogen_bonds_accepted": 1, "angle_from_the_leaving_atom": 37}, {"atoms": "Ge2–H16", "group": "H", "length_ang": 1.549, "bond_order": 0.93, "charge": -0.12, "angle_from_the_leaving_atom": 121}, {"atoms": "Ge2–H17", "group": "H", "length_ang": 1.547, "bond_order": 0.93, "charge": -0.12, "angle_from_the_leaving_atom": 71}], "other_changing_bonds": [{"atoms": "H3–H32", "length_ang": 1.098, "bond_order": 0.44}, {"atoms": "O10–H32", "length_ang": 1.159, "bond_order": 0.47}]}, {"point": "the products' complex", "molecules": "C₄H₁₂N⁺ + Ge₂H₅O⁻ + H₂ + 3 H₂O", "free_energy_at_25_C_kJ_per_mol": {"ωB97M-V": 14.6, "PBE0-D3(BJ)": 17.7, "r²SCAN-D4": 10.6, "LC-ωPBE-D3(BJ)": 15.8, "ωB97M-V in C-PCM": 15.4}, "energy_without_thermal_terms_by_ωB97M-V_kJ_per_mol": -13.5, "centre": "Ge2", "centre's_charge": 0.68, "centre's_neighbours": [{"atoms": "Ge2–H3", "group": "H₂, which leaves", "length_ang": 6.038, "bond_order": 0, "charge": 0.0}, {"atoms": "Ge2–Ge1", "group": "GeH₃", "length_ang": 2.449, "bond_order": 0.95, "charge": 0.2}, {"atoms": "Ge2–O4", "group": "O", "length_ang": 1.777, "bond_order": 0.88, "charge": -0.97, "hydrogen_bonds_accepted": 3}, {"atoms": "Ge2–H16", "group": "H", "length_ang": 1.554, "bond_order": 0.91, "charge": -0.14}, {"atoms": "Ge2–H17", "group": "H", "length_ang": 1.555, "bond_order": 0.92, "charge": -0.13}]}], "barrier": {"at_25_C_kJ_per_mol": {"ωB97M-V": 111.0, "PBE0-D3(BJ)": 113.5, "r²SCAN-D4": 117.2, "LC-ωPBE-D3(BJ)": 114.5, "ωB97M-V in C-PCM": 118.4}, "range_over_the_methods_kJ_per_mol": 7.4, "that_range_as_percent_of_ωB97M-V's_barrier": 7, "by_ωB97M-V_it_runs": "from the separate reactants to held point 1", "its_parts_by_ωB97M-V_kJ_per_mol": {"energy_in_a_vacuum": 89.7, "the_continuum": -17.0, "zero_point_energy": -5.5, "thermal_enthalpy": 4.7, "minus_T_times_entropy": 39.1}, "the_same_rise_by_the_structures'_B3LYP-D4_kJ_per_mol": 130.1}, "rates": [{"celsius": 25, "barrier_by_ωB97M-V_kJ_per_mol": 111.0, "log10_of_the_rate_per_second_with_1_mol_per_L_of_etchant_with_its_parts_together": {"ωB97M-V": -6.6, "PBE0-D3(BJ)": -7.1, "r²SCAN-D4": -7.7, "LC-ωPBE-D3(BJ)": -7.3, "ωB97M-V in C-PCM": -7.9}}, {"celsius": 80, "barrier_by_ωB97M-V_kJ_per_mol": 119.1, "log10_of_the_rate_per_second_with_1_mol_per_L_of_etchant_with_its_parts_together": {"ωB97M-V": -4.8, "PBE0-D3(BJ)": -5.1, "r²SCAN-D4": -5.7, "LC-ωPBE-D3(BJ)": -5.6, "ωB97M-V in C-PCM": -5.8}}], "another_path": {"mechanism": "direct: no adduct of the new group was found to lie on the path", "points": ["the reactants' complex", {"point": "saddle 2", "what": "Between the two ends of its descents, Ge2–O4 forms, Ge2–H3 breaks and H33 moves from O11 to H3.", "unstable_mode_per_cm": "882i", "that_mode_mostly_changes": ["O11–H33", "H3–H33"], "free_energy_at_25_C_kJ_per_mol": {"ωB97M-V": 126.0, "PBE0-D3(BJ)": 119.9, "r²SCAN-D4": 115.9, "LC-ωPBE-D3(BJ)": 127.0, "ωB97M-V in C-PCM": 131.1}, "energy_without_thermal_terms_by_ωB97M-V_kJ_per_mol": 84.3, "centre": "Ge2", "centre's_charge": 0.6, "centre's_neighbours": [{"atoms": "Ge2–H3", "group": "H₂, which leaves", "length_ang": 2.194, "bond_order": 0.2, "charge": -0.32}, {"atoms": "Ge2–Ge1", "group": "GeH₃", "length_ang": 2.431, "bond_order": 0.97, "charge": 0.25, "angle_from_the_leaving_atom": 79}, {"atoms": "Ge2–O4", "group": "OH", "length_ang": 1.911, "bond_order": 0.58, "charge": -0.88, "hydrogen_bonds_accepted": 1, "angle_from_the_leaving_atom": 177}, {"atoms": "Ge2–H16", "group": "H", "length_ang": 1.532, "bond_order": 0.94, "charge": -0.1, "angle_from_the_leaving_atom": 82}, {"atoms": "Ge2–H17", "group": "H", "length_ang": 1.541, "bond_order": 0.93, "charge": -0.1, "angle_from_the_leaving_atom": 80}], "other_changing_bonds": [{"atoms": "H3–H33", "length_ang": 0.981, "bond_order": 0.52}, {"atoms": "O11–H33", "length_ang": 1.289, "bond_order": 0.37}]}, "the products' complex"], "barrier_at_25_C_kJ_per_mol": {"ωB97M-V": 126.0, "PBE0-D3(BJ)": 119.9, "r²SCAN-D4": 115.9, "LC-ωPBE-D3(BJ)": 127.0, "ωB97M-V in C-PCM": 131.1}}, "net_reaction": {"about": "That bond's reaction with the neutral reagent, between separate molecules in the continuum with no explicit water, each at 1 mol/L but for water, which is pure. Against eight measured equilibria, ωB97M-V's net reactions are 28 kJ/mol (109%) too favourable for the four in which HF replaces a borate's OH, and 6 (47%) off on average for the rest.", "smiles": "O + [GeH3][GeH3] >> [H][H] + [OH][GeH2][GeH3]", "free_energy_at_25_C_kJ_per_mol": {"ωB97M-V": 4.1, "PBE0-D3(BJ)": 9.6, "r²SCAN-D4": -0.1, "LC-ωPBE-D3(BJ)": 8.1, "CCSD(T)": 7.4, "ωB97M-V in C-PCM": 2.5}, "energy_without_thermal_terms_by_ωB97M-V_kJ_per_mol": 17.1}, "other_saddles_or_held_points": {"about": "These are the structures' own B3LYP-D4 energies, with no thermal terms, above the reactants' complex. None is on the paths above.", "list": [{"between": ["the reactants' complex", "an adduct"], "is_a_saddle": true, "energy_kJ_per_mol": 79.9, "changing_bonds_ang": ["Ge–O 2.24"]}, {"between": ["the products' complex", "an adduct"], "is_a_saddle": true, "energy_kJ_per_mol": 111.8, "changing_bonds_ang": ["Ge–H 2.40", "H–H 1.01", "O–H 1.26"]}]}, "starts_in_the_search": 7550, "doubts": ["Some of these results are doubtful; see the notes after them."], "series": ["Ge–H, with H or GeH₃ on the centre, in which what changes is the number of GeH₃ groups on the centre", "Ge(GeH₃)–H, with H or OH on the centre, in which what changes is the number of OH groups on the centre", "Ge(GeH₃)–H, with H or F on the centre, in which what changes is the number of F groups on the centre", "GeH₂(GeH₃)–H with each etchant"], "structures_ang": {"the separate cluster": ["Ge -0.333 -0.964 0.664", "Ge 0.333 0.964 -0.664", "H 0.904 -1.778 1.098", "H -1.261 -1.890 -0.148", "H -1.086 -0.516 1.933", "H -0.903 1.782 -1.091", "H 1.267 1.886 0.146", "H 1.079 0.516 -1.937"], "the reactants' complex": ["Ge 0.079 -2.118 2.609", "Ge -1.579 -0.508 3.370", "H -1.521 -0.381 4.907", "O 2.535 1.854 -2.538", "C -1.887 1.365 -2.111", "N -1.318 0.290 -1.237", "C -0.295 0.884 -0.315", "C -0.670 -0.758 -2.090", "C -2.416 -0.334 -0.430", "O 2.589 -1.634 -0.554", "O 2.110 1.471 2.053", "O 3.249 0.878 -0.225", "H 1.506 -1.576 2.833", "H -0.088 -2.423 1.106", "H -0.059 -3.443 3.388", "H -1.331 0.883 2.760", "H -2.999 -0.965 2.980", "H 1.968 1.173 -2.926", "H -1.070 1.808 -2.694", "H -2.355 2.123 -1.472", "H -2.631 0.915 -2.778", "H 0.495 1.340 -0.921", "H 0.118 0.083 0.306", "H -0.786 1.636 0.312", "H -1.427 -1.177 -2.763", "H 0.137 -0.288 -2.665", "H -0.265 -1.537 -1.435", "H -3.155 -0.760 -1.119", "H -1.981 -1.118 0.199", "H -2.874 0.442 0.193", "H 1.731 -1.729 -0.117", "H 2.846 -0.660 -0.414", "H 1.750 0.633 2.378", "H 2.563 1.235 1.173", "H 2.821 1.471 -1.638", "H 4.211 0.922 -0.126"], "held point 1": ["Ge -2.141 -1.559 1.217", "Ge -0.017 -0.862 2.190", "H 0.568 -3.270 0.315", "O -0.328 0.673 3.188", "C 0.216 -0.164 -2.028", "N 0.049 1.319 -1.878", "C -0.112 1.942 -3.231", "C -1.165 1.609 -1.048", "C 1.261 1.890 -1.204", "O -0.154 3.136 2.020", "O 0.361 -4.819 2.246", "O 2.811 -2.357 -0.256", "H -3.235 -0.565 1.671", "H -2.101 -1.569 -0.318", "H -2.519 -2.963 1.725", "H 0.577 -1.880 3.187", "H 1.055 -0.348 1.221", "H -1.111 0.585 3.753", "H -0.675 -0.565 -2.525", "H 0.327 -0.607 -1.033", "H 1.111 -0.352 -2.632", "H -0.228 3.025 -3.105", "H -1.003 1.515 -3.706", "H 0.782 1.719 -3.825", "H -1.025 1.165 -0.057", "H -1.277 2.696 -0.964", "H -2.039 1.169 -1.543", "H 1.123 2.973 -1.100", "H 2.138 1.673 -1.826", "H 1.363 1.421 -0.219", "H 0.141 3.726 2.728", "H -0.225 2.248 2.449", "H 0.448 -4.185 1.461", "H 0.319 -4.224 3.011", "H 1.900 -2.726 -0.018", "H 2.804 -1.469 0.135"], "intermediate 1": ["Ge -1.021 -3.412 0.093", "Ge -2.690 -1.751 -0.554", "H -2.145 1.744 -0.557", "O -2.588 -0.321 0.572", "C 0.623 -0.116 -1.988", "N 1.652 0.277 -0.971", "C 2.858 -0.600 -1.116", "C 1.079 0.116 0.405", "C 2.042 1.708 -1.183", "O -1.277 -0.547 2.893", "O -0.892 3.320 0.848", "O -0.181 2.010 3.218", "H 0.258 -3.288 -0.758", "H -1.595 -4.832 -0.097", "H -0.635 -3.237 1.576", "H -4.124 -2.306 -0.397", "H -2.497 -1.215 -1.987", "H -2.386 0.565 0.074", "H 1.056 0.012 -2.987", "H 0.350 -1.163 -1.818", "H -0.254 0.530 -1.860", "H 2.550 -1.641 -0.961", "H 3.598 -0.303 -0.363", "H 3.266 -0.468 -2.126", "H 0.184 0.741 0.484", "H 0.820 -0.938 0.554", "H 1.832 0.430 1.136", "H 2.453 1.810 -2.194", "H 1.148 2.332 -1.067", "H 2.796 1.979 -0.434", "H -0.615 -1.242 2.758", "H -1.754 -0.483 2.019", "H -1.421 2.671 0.265", "H -1.510 4.046 1.022", "H -0.438 2.472 2.388", "H -0.539 1.100 3.114"], "saddle 1": ["Ge 3.111 0.402 -1.635", "Ge 2.674 1.840 0.294", "H -0.236 1.868 2.075", "O -0.335 2.375 -2.016", "C -0.262 -3.181 -0.130", "N -0.434 -1.843 0.521", "C -0.647 -0.796 -0.530", "C 0.794 -1.510 1.314", "C -1.622 -1.878 1.435", "O 0.978 2.451 0.264", "O -2.886 1.733 -1.344", "O -2.741 1.873 1.472", "H 2.962 -1.092 -1.284", "H 2.133 0.715 -2.788", "H 4.547 0.627 -2.158", "H 3.613 3.073 0.269", "H 2.880 1.088 1.630", "H 0.105 1.698 -2.552", "H -1.166 -3.405 -0.709", "H -0.114 -3.934 0.653", "H 0.613 -3.137 -0.789", "H -0.751 0.174 -0.035", "H 0.221 -0.790 -1.197", "H -1.558 -1.042 -1.087", "H 0.935 -2.284 2.078", "H 1.650 -1.482 0.631", "H 0.649 -0.529 1.780", "H -2.510 -2.122 0.841", "H -1.450 -2.644 2.200", "H -1.732 -0.890 1.897", "H 0.182 2.392 -1.151", "H 0.359 2.141 1.193", "H -1.964 1.965 -1.632", "H -3.443 2.448 -1.687", "H -1.771 1.873 1.682", "H -2.785 1.822 0.491"], "the products' complex": ["Ge 0.319 -3.084 -1.020", "Ge -1.535 -1.568 -1.530", "H -1.469 1.991 3.346", "O -2.321 -1.006 -0.039", "C 2.229 0.356 -1.322", "N 1.829 1.348 -0.272", "C 0.943 2.390 -0.885", "C 1.086 0.648 0.826", "C 3.056 1.999 0.292", "O -2.575 1.576 0.267", "O -1.177 -1.776 2.183", "O -4.743 -1.882 0.385", "H -0.200 -4.493 -0.648", "H 1.271 -3.248 -2.228", "H 1.163 -2.578 0.170", "H -1.018 -0.345 -2.337", "H -2.577 -2.307 -2.418", "H -1.599 -1.479 1.310", "H 2.785 0.884 -2.105", "H 2.858 -0.411 -0.855", "H 1.322 -0.095 -1.736", "H 0.053 1.894 -1.288", "H 1.500 2.892 -1.685", "H 0.660 3.108 -0.107", "H 0.810 1.389 1.585", "H 0.189 0.187 0.402", "H 1.740 -0.118 1.257", "H 2.747 2.721 1.057", "H 3.586 2.508 -0.522", "H 3.690 1.221 0.733", "H -2.460 0.578 0.138", "H -2.171 1.757 1.128", "H -0.249 -1.934 1.958", "H -1.289 1.270 3.176", "H -4.658 -2.827 0.574", "H -3.795 -1.567 0.208"], "saddle 2": ["Ge -2.743 -1.375 0.953", "Ge -0.869 -0.721 2.356", "H -0.467 -2.863 2.100", "O -1.129 1.158 2.584", "C 0.208 -0.471 -1.777", "N 0.356 1.019 -1.699", "C 0.615 1.568 -3.069", "C -0.904 1.617 -1.152", "C 1.504 1.360 -0.796", "O 2.804 -2.016 0.284", "O 0.658 -3.582 0.264", "O 0.969 2.842 2.585", "H -2.259 -2.059 -0.339", "H -3.639 -2.373 1.717", "H -3.607 -0.154 0.563", "H 0.525 -0.609 1.728", "H -0.895 -1.184 3.826", "H -1.858 1.352 3.193", "H 1.137 -0.893 -2.178", "H -0.636 -0.702 -2.437", "H 0.019 -0.854 -0.769", "H 0.727 2.656 -2.993", "H -0.236 1.315 -3.712", "H 1.536 1.116 -3.457", "H -1.071 1.220 -0.146", "H -0.785 2.707 -1.116", "H -1.735 1.344 -1.813", "H 2.417 0.922 -1.215", "H 1.299 0.943 0.196", "H 1.590 2.452 -0.742", "H 2.471 -1.140 0.529", "H 1.981 -2.595 0.258", "H 0.012 -3.173 1.302", "H 0.064 -3.341 -0.464", "H 0.202 2.210 2.610", "H 1.738 2.305 2.825"]}, "notes_on_the_results": {"doubts": ["The highest point of the climb is held point 1, and no saddle, so the barrier is only a rough one."]}, "run_times": ["search by a learned potential (OrbMol-v2) plus a model of solvation (36 atoms): 1,156 s on 32 vCPUs (Intel Xeon).", "convergence of saddles, with the descents to their ends, by B3LYP-D4 in C-PCM water, in PySCF, 5 runs (36 atoms): 1,050 to 1,958 s each on 16 vCPUs (AMD EPYC, Intel Xeon).", "relaxation of the lowest candidates by B3LYP-D4 in C-PCM water, in PySCF, 3 runs (36 atoms): 951 to 1,262 s each on 16 vCPUs (AMD EPYC, Intel Xeon).", "vibrations by B3LYP-D4 in C-PCM water, in PySCF, 6 runs (36 atoms): 975 to 1,535 s each on 32 vCPUs (AMD EPYC, Intel Xeon).", "def2-TZVPD single points in PySCF, in four functionals in SMD water, and in ωB97M-V also in C-PCM and a vacuum, 8 runs (36 atoms): 785 to 1,150 s each on 8 vCPUs (AMD EPYC, Intel Xeon).", "search by a learned potential (OrbMol-v2) plus a model of solvation, 4 runs (2 to 9 atoms): 10 to 26 s each on 4 vCPUs (AMD EPYC).", "relaxation of the lowest candidates by B3LYP-D4 in C-PCM water, in PySCF, 4 runs (2 to 9 atoms): 12 to 33 s each on 4 vCPUs (AMD EPYC).", "vibrations by B3LYP-D4 in C-PCM water, in PySCF, 4 runs (2 to 9 atoms): 4 to 104 s each on 4 vCPUs (AMD EPYC).", "search by a learned potential (OrbMol-v2) plus a model of solvation (28 atoms): 2,044 s on 16 vCPUs (AMD EPYC).", "relaxation of the lowest candidates by B3LYP-D4 in C-PCM water, in PySCF (28 atoms): 419 s on 8 vCPUs (AMD EPYC).", "vibrations by B3LYP-D4 in C-PCM water, in PySCF (28 atoms): 659 s on 16 vCPUs (AMD EPYC).", "def2-TZVPD single points in PySCF, in four functionals in SMD water, and in ωB97M-V also in C-PCM and a vacuum, 5 runs (2 to 28 atoms): 5 to 758 s each on 4 vCPUs (AMD EPYC)."]}